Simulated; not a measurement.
{"formula": "Li2PdO2", "space_group": "Immm", "property": "lattice thermal conductivity", "of": {"temperature_K": 300}, "method": {"name": "the phonons' Boltzmann equation with three-phonon, four-phonon and isotope scattering, and wave-like tunnelling between branches, on forces from r²SCAN", "program": "The DFT code, phono3py 4.13 and FourPhonon 1.3, with our own scripts for the force constants", "known_error": "In our test of r²SCAN near 300 K on 44 crystals that are bonded in three dimensions, it lay typically 13% above single crystals' measured values and 50% above polycrystals', and one in ten was off by a factor of 2."}, "notes": ["The conductivity is a mean over directions, for the perfect lattice as it is at 0 K, whether or not that survives to this temperature.", "The force constants were fitted to the forces in 138 randomly displaced supercells, with Born charges found by perturbation theory with r²SCAN.", "The strongest bonds set the cubic forces' share, which says little of a loosely held atom.", "The carriers' medians are weighted by the heat that each mode carries, and that of the free path needn't be the product of the other two. These medians follow whichever modes still carry the heat, so more scattering can raise them.", "The carriers' speed along a direction is only its part that way, and the figures that name no direction are of the mean.", "Branches are counted from the lowest at each wavevector.", "The phonons' mesh has 2,550 wavevectors, and a listed mode's share of the heat is that of all its equivalent wavevectors together. The modes nearest Γ also stand for the longer waves that the mesh misses, so their shares, and those of the lowest frequencies, depend on the mesh.", "Tunnelling between branches is in the conductivity, and is left out of the shares of the heat and of the medians.", "The grains' walls are taken to scatter every phonon. The values by axis within one grain include tunnelling.", "The crystal is taken as perfectly ordered, and any mixing of its elements on one kind of site, as in a solid solution, would usually lower the conductivity, and greatly if their masses differ widely.", "Wavevectors q are in the reciprocal axes of the conventional cell.", "The remaining notes are on the crystal's structure and ground state.", "In our tests on compounds of Rh, Ir, Pd, Pt or Au with oxygen or a halogen, the gap in r²SCAN was typically 30 to 50% narrower than HSE06's, which may itself be too wide."], "structure": {"cell": {"a": 2.991, "b": 3.743, "c": 9.203}, "sites": [["Li", "4i", 0, 0, 0.2992], ["Pd", "2a", 0, 0, 0], ["O", "4j", 0.5, 0, 0.1509]], "relaxed_in": "r²SCAN", "starting_structure": "a measured one from the Crystallography Open Database"}, "values": {"conductivity_W_per_m_K": 23, "conductivity_by_axis_W_per_m_K": {"a": 37, "b": 13, "c": 17}, "isotopically_pure_conductivity_W_per_m_K": 23, "conductivity_in_100_nm_grains_W_per_m_K": 13, "conductivity_by_axis_within_one_100_nm_grain_W_per_m_K": {"a": 24, "b": 7.6, "c": 7.8}, "frequency_below_which_heat_is_carried_in_100_nm_grains_cm-1": {"50%": 126, "90%": 262}, "percent_of_heat_by_the_lowest_three_branches_in_100_nm_grains": 81, "lattice_thermal_diffusivity_mm2_per_s": 7.4, "isochoric_heat_capacity_MJ_per_m3_K": 3.03, "heat_carriers": {"median_free_path_nm": 44, "median_speed_km_per_s": 3.4, "median_lifetime_ps": 13, "percent_of_heat_capacity_that_carries_half_the_heat": 1.9}, "heat_carriers_along_the_best_direction": {"median_speed_km_per_s": 3.5, "median_lifetime_ps": 7.6, "percent_of_heat_capacity_that_carries_half_the_heat": 2.1}, "heat_carriers_along_the_worst_direction": {"median_speed_km_per_s": 2.2, "median_lifetime_ps": 17, "percent_of_heat_capacity_that_carries_half_the_heat": 0.6}, "frequency_below_which_heat_is_carried_cm-1": {"50%": 91, "90%": 221}, "percent_of_heat_by_frequency_cm-1": {"0 to 50": 28, "50 to 100": 28, "100 to 150": 16, "150 to 200": 13, "200 to 250": 7, "250 to 300": 2, "over 300": 4}, "percent_of_heat_by_branch": {"1": 29, "2": 23, "3": 36, "4": 6, "5": 1, "6": 1, "7 to 15": 3}, "modes_that_carry_the_most_heat": [{"branch": 3, "at": "q = (1/17, 1/15, 0)", "equivalent_wavevectors": 4, "frequency_cm-1": 53, "speed_km_per_s": 6.6, "lifetime_ps": 71, "percent_of_heat": 2.7}, {"branch": 1, "at": "q = (0, 0, 1/5)", "equivalent_wavevectors": 2, "frequency_cm-1": 16, "speed_km_per_s": 2.2, "lifetime_ps": 910, "percent_of_heat": 2.6}, {"branch": 1, "at": "q = (0, 1/15, 0)", "equivalent_wavevectors": 2, "frequency_cm-1": 12, "speed_km_per_s": 2.1, "lifetime_ps": 1200, "percent_of_heat": 2.4}, {"branch": 1, "at": "q = (1/17, 0, 1/5)", "equivalent_wavevectors": 4, "frequency_cm-1": 25, "speed_km_per_s": 2.9, "lifetime_ps": 300, "percent_of_heat": 2.4}, {"branch": 3, "at": "q = (0, 0, 1/5)", "equivalent_wavevectors": 2, "frequency_cm-1": 42, "speed_km_per_s": 5.6, "lifetime_ps": 110, "percent_of_heat": 2.0}, {"branch": 2, "at": "q = (1/17, 0, 1/5)", "equivalent_wavevectors": 4, "frequency_cm-1": 36, "speed_km_per_s": 3.7, "lifetime_ps": 150, "percent_of_heat": 1.9}, {"branch": 3, "at": "q = (1/17, 0, 0)", "equivalent_wavevectors": 2, "frequency_cm-1": 48, "speed_km_per_s": 7.3, "lifetime_ps": 64, "percent_of_heat": 1.8}, {"branch": 2, "at": "q = (0, 1/15, 0)", "equivalent_wavevectors": 2, "frequency_cm-1": 17, "speed_km_per_s": 2.7, "lifetime_ps": 520, "percent_of_heat": 1.8}], "heat_capacity_weighted_anharmonic_linewidth_percent_of_frequency": 1.8, "cubic_forces_at_classical_thermal_displacements_percent_of_harmonic": 19, "four_phonon_percent_of_heat_carrying_phonons_scattering": 8, "tunnelling_percent_of_conductivity": 1}, "ground_state": {"method": "r²SCAN", "program": "dft", "energy_above_hull_meV_per_atom": 0, "magnetic_order": "none"}, "notes_on_the_results": {"notes": ["The conductivity would be 9% higher without four-phonon scattering, and 2% lower in the relaxation-time approximation.", "Our own correction for the longest sound waves, which phono3py's mesh samples poorly, gives 10% of the conductivity.", "By the fitted force constants, the lowest optical mode at Γ is 235 cm⁻¹, moving the atoms mostly along b, with 43% of its kinetic energy on O, 30% on Pd and 27% on Li; and the lowest mode of the waves that double the cell, at q = (0, 1/2, 1/2), is 76 cm⁻¹, with 83% of its kinetic energy on Pd and 13% on O. A mode can be low because its atoms are heavy, so these shares needn't show which atom is held most loosely.", "A separate calculation of its harmonic spectrum, by frozen waves, found no imaginary mode at its own wavevectors."]}, "run_times": {"this_property": ["Drawing of randomly displaced supercells: 1 s on 4 vCPUs (AMD EPYC).", "r²SCAN single point, 138 runs: from 7 s (20 atoms, 32 k-points) to 21 s (30 atoms, 32 k-points) on 4 vCPUs (AMD EPYC), summing to 33 min.", "r²SCAN single point, 4 runs (30 atoms): from 9 s (54 k-points) to 11 s (45 k-points) on 16 vCPUs (AMD EPYC), summing to 39 s.", "r²SCAN DFPT permittivity and Born charges with their ground state (5 atoms, 320 k-points, further k-points of its own for the field's response): 23 s on 4 vCPUs (AMD EPYC).", "phono3py and FourPhonon, phonon Boltzmann transport with three-phonon scattering and randomly sampled four-phonon processes, after a fit of force constants to given forces (5 atoms, 2,550 three-phonon q-points): 5.6 min on 16 vCPUs (AMD EPYC).", "Together these used 3.9 vCPU-hours."]}}